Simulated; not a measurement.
{"formula": "LiCd2GaO4", "space_group": "I-4", "property": "refractive index and optical absorption", "method": {"name": "r²SCAN by independent particles, moved to HSE06's gap, without excitons, local fields, phonons or spin–orbit coupling", "program": "dft", "known_error": "In our tests on 54 crystals with direct gaps over 1.2 eV, it missed the refractive index measured below the gap by 3% on average, while Abbe numbers were about a quarter too high, and absorption near the edge was often only half the measured."}, "notes": ["The onsets share the error of HSE06's gap. In our tests on 31 oxides and halides of Zn, Cd, Ga, In, Ge, Sn or Sb, HSE06's gap was nearly always narrower than the measured one, by 0.55 eV on average.", "The remaining notes are on the crystal's structure and ground state.", "The gap of an oxide of Zn, Cd, In or tetravalent Sn in r²SCAN is often half the real one."], "values": {"refractive_index_at_long_wavelengths": 1.94, "electronic_permittivity": 3.77, "refractive_index_at_589_nm": 2.05, "refractive_index_at_589_nm_by_polarisation": {"across c": 2.05, "along c": 2.04}, "birefringence_at_long_wavelengths": 0.02, "birefringence_at_589_nm": 0.012, "abbe_number": null, "onset_of_direct_absorption_at_1_per_μm_eV": 2.58, "onset_above_band_gap_eV": 0.04, "onset_of_direct_absorption_at_10_per_μm_eV": 3.19, "direct_absorption_at_589_nm_per_μm": 0, "efficiency_of_an_ideal_solar_cell_0.5_μm_thick_by_direct_absorption_percent": 10.8}, "structure": {"cell": {"a": 4.797, "c": 9.195}, "sites": [["Li", "2a", 0, 0, 0], ["Cd", "2b", 0, 0, 0.5], ["Cd", "2c", 0, 0.5, 0.25], ["Ga", "2d", 0, 0.5, 0.75], ["O", "8g", 0.201, 0.2618, 0.8697]], "relaxed_in": "r²SCAN", "starting_structure": "a calculated one from the Alexandria database"}, "ground_state": {"method": "r²SCAN", "program": "dft", "energy_above_hull_meV_per_atom": 64, "magnetic_order": "none"}, "notes_on_the_results": {"notes": ["Every transition is moved up by 1.01 eV, which makes the least direct gap 2.54 eV, as in HSE06. That is also its band gap.", "The transition across r²SCAN's least direct gap, at Γ, is allowed: its Kane energy 2|p|²/m is 1.42 eV, as a mean over polarisations (0.00 across c and 4.3 along c). Another strong transition lies only 0.11 eV higher, and isn't counted.", "Some polarisation reaches 1 per μm at 2.54 eV, and at 2.65 eV all of them do, a spread of 0.10 eV. By axis, it is first reached at 2.65 eV across c and 2.54 eV along c.", "Up to 10 eV, the mean ε₂, smoothed by 0.1 eV, has peaks of 1.8 at 5.9 eV and 2.0 at 7.3 eV.", "The mean index rises by 0.1843 from 656 to 486 nm, for an Abbe number of 5.7, which doesn't count, since the crystal absorbs at or near those wavelengths.", "Sunlight (AM1.5G) offers 5.7 mA/cm² above the band gap of 2.54 eV, of which a film 500 nm thick on a mirror, with no reflection at its front, absorbs 5.2. With only the radiative loss of a perfect absorber with that gap, a film's efficiency would be 10.8%."]}, "run_times": {"this_property": ["HSE06 single point with band energies (8 atoms, 5×5×5 k-mesh, bands at 3 k-points): 9 s on 16 vCPUs (AMD EPYC).", "r²SCAN single point with independent-particle optics (8 atoms, 144 k-points, 36-point k-mesh for the optics, 64 bands, k·p interpolation between the k-points): 43 s on 4 vCPUs (Intel Xeon).", "r²SCAN single point with independent-particle optics (8 atoms, 144 k-points, 1 k-point for the optics, 12 empty bands): 18 s on 4 vCPUs (Intel Xeon).", "Together these used 6.5 vCPU-minutes."]}}